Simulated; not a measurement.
{"material": "Ce(111) on WB(110) (α-MoB structure)", "family": "metal films on borides", "design": {"metal": "Ce(111)", "substrate": "WB(110)"}, "interface": "Ce(111) on WB(110) (α-MoB structure)", "metal_structure": "fcc", "model": "A clean film on a clean face, at 0 K. It is strained to a common cell with at least six of its atoms to a layer, and never to a smaller one or a multiple of that, even where the two lattices match, so it usually meets the face at many different sites. The work of adhesion is the work to part them, or twice the metal's surface energy if that is less. The contact angle follows from it by the Young–Dupré equation.", "method": "r²SCAN+rVV10 with PAW at 450 eV, in the DFT code. The learned potential PET-MAD searched for the face's reconstruction and the film's placing, and DFT relaxed the lowest that it found, with the ceramic's lower half held and the film's outer layers rigid. There is no dipole correction. Each material's crystal and surface energy, and an insulator's band edges, were calculated once beforehand, and aren't among this design's timed runs.", "check_against_measurements": {"summary": "The work of adhesion was compared with published wetting, mostly read at second hand (Samsonov 1973, Passerone 2006 and 2007, and others). Nearly all is of liquid drops, whose works were divided by 0.78, the median ratio of the liquids' measured tensions to the calculated surface energies. On 18 pairs, changes were 1.21 J/m² off, against 1.36 for predicting none. All 18 were calculated to wet fully, though 13 were measured at over 90°, perhaps on oxidised faces. Each value is then twice the metal's surface energy, whatever the substrate. With one disputed pair, Cu on TiB₂, the method is no better than predicting no change. The height is unchecked. Those pairs are all on TiB₂, ZrB₂ and HfB₂, so the other borides are unchecked, as are films of Sb, Bi and compounds.", "properties": {"work of adhesion": {"bar": "missed, with an error in a change of 1.21 J/m² where at most 0.45 was allowed, and 55% of signs right where 80% were needed", "least_change_taken_as_resolved": "1.3 J/m²"}}}, "work_of_adhesion_J_per_m2": 2.87, "work_to_part_J_per_m2": 3.53, "work_to_part_before_sides_relax_J_per_m2": 4.13, "work_to_part_by_PET_MAD_J_per_m2": 3.49, "given_back_as_sides_relax_J_per_m2": {"film": 0.32, "ceramic": 0.28}, "contact_angle_degrees": 0, "metal_surface_energy_J_per_m2": 1.44, "ceramic_surface_energy_mean_of_both_faces_J_per_m2": 2.87, "first_layer_above_highest_ceramic_atom_angstrom": 2.13, "first_layer_to_nearest_ceramic_atom": {"Ce–W": {"least_angstrom": 2.91, "mean_angstrom": 3.08, "film_atoms": 8, "film_atoms_near_the_least": 7, "near_means_within_angstrom": 0.35}, "Ce–B": {"least_angstrom": 2.61, "mean_angstrom": 2.72, "film_atoms": 8, "film_atoms_near_the_least": 8, "near_means_within_angstrom": 0.35}}, "in_the_top_angstrom_of_a_cell_of_the_bare_face": "4 B and 2 W", "area_angstrom2": 74.5, "film_principal_strains": [0.0637, -0.0528], "angle_as_laid_between_film_shortest_in_plane_bond_and_face_shortest_repeat_degrees": 19.1, "k_mesh": [3, 3, 1], "crystals": ["WB is indexed in I41/amd, with a = 3.124 Å, c = 16.869 Å, as DFT relaxed it. It started from the Crystallography Open Database's entry 9008954, which PET-MAD relaxed first."], "structure_relaxed_by_PET_MAD": {"cell_angstrom": [[-7.6, -4.273, 0.0], [2.238, -8.547, 0.0], [0.0, 0.0, 28.93]], "elements": ["W", "W", "W", "W", "B", "B", "B", "B", "W", "W", "W", "W", "B", "B", "B", "B", "W", "W", "W", "W", "B", "B", "B", "B", "W", "W", "W", "W", "B", "B", "B", "B", "W", "W", "W", "W", "B", "B", "B", "B", "W", "W", "W", "W", "B", "B", "B", "B", "W", "W", "W", "W", "B", "B", "B", "B", "W", "W", "W", "W", "B", "B", "B", "B", "Ce", "Ce", "Ce", "Ce", "Ce", "Ce", "Ce", "Ce", "Ce", "Ce", "Ce", "Ce", "Ce", "Ce", "Ce", "Ce", "Ce", "Ce", "Ce", "Ce", "Ce", "Ce", "Ce", "Ce", "Ce", "Ce", "Ce", "Ce", "Ce", "Ce", "Ce", "Ce"], "positions_angstrom": [[-4.816, -11.533, 5.686], [-5.935, -7.26, 5.686], [-0.543, -1.284, 5.686], [0.576, -5.558, 5.686], [-0.63, -3.57, 5.5], [0.489, -7.843, 5.5], [-4.729, -9.248, 5.501], [-5.848, -4.975, 5.501], [-4.412, -3.428, 6.635], [-3.293, -7.702, 6.635], [-0.948, -9.39, 6.636], [-2.068, -5.117, 6.636], [-2.148, -2.877, 6.113], [-1.029, -7.15, 6.113], [-3.207, -9.94, 6.105], [-4.326, -5.667, 6.105], [-5.376, -9.415, 7.755], [-6.496, -5.141, 7.755], [0.014, -3.406, 7.755], [1.133, -7.679, 7.755], [-1.244, -1.468, 7.761], [-0.125, -5.741, 7.761], [-4.118, -11.353, 7.761], [-5.237, -7.08, 7.761], [-2.707, -9.842, 8.805], [-3.826, -5.568, 8.805], [-2.655, -2.978, 8.805], [-1.536, -7.252, 8.805], [-0.311, -9.214, 8.805], [-1.43, -4.941, 8.805], [-5.05, -3.606, 8.805], [-3.932, -7.879, 8.805], [-4.783, -11.533, 9.947], [-5.906, -7.261, 9.967], [-0.574, -1.284, 9.963], [0.539, -5.557, 9.956], [-0.674, -3.592, 9.985], [0.433, -7.871, 9.962], [-4.68, -9.219, 9.964], [-5.802, -4.953, 9.978], [-4.375, -3.418, 10.981], [-3.271, -7.687, 11.001], [-0.982, -9.407, 10.994], [-2.1, -5.126, 10.987], [-1.969, -2.795, 11.013], [-0.851, -7.071, 11.012], [-3.396, -10.019, 11.018], [-4.506, -5.749, 11.016], [-5.364, -9.382, 12.142], [-6.444, -5.107, 12.167], [-0.037, -3.437, 12.193], [1.112, -7.695, 12.135], [-1.211, -1.443, 12.27], [-0.095, -5.728, 12.282], [-4.136, -11.357, 12.229], [-5.286, -7.097, 12.314], [-2.666, -9.825, 13.106], [-3.784, -5.56, 13.126], [-2.698, -2.985, 13.121], [-1.594, -7.276, 13.09], [-0.354, -9.232, 13.205], [-1.475, -4.997, 13.188], [-4.999, -3.568, 13.179], [-3.902, -7.854, 13.228], [-2.395, -12.699, 15.764], [-3.678, -15.902, 15.007], [-4.626, -11.045, 14.88], [-6.987, -16.854, 15.66], [-5.01, -19.06, 15.018], [-5.938, -13.888, 14.901], [-8.472, -20.226, 15.827], [-8.674, -13.96, 15.769], [-2.511, -11.747, 18.356], [-3.992, -14.898, 17.643], [-2.083, -17.598, 17.777], [-6.796, -15.364, 17.971], [-4.999, -18.036, 17.7], [-5.711, -12.051, 18.004], [-8.386, -18.708, 18.19], [-6.286, -21.159, 18.158], [-2.614, -9.574, 20.762], [-3.954, -12.779, 20.762], [-2.165, -15.45, 20.762], [-7.084, -13.314, 20.762], [-5.294, -15.984, 20.762], [-3.505, -18.655, 20.762], [-8.424, -16.518, 20.762], [-6.635, -19.189, 20.762], [-2.314, -13.492, 23.43], [-3.655, -16.696, 23.43], [-4.104, -10.821, 23.43], [-6.784, -17.231, 23.43], [-4.995, -19.902, 23.43], [-5.444, -14.026, 23.43], [-8.125, -20.436, 23.43], [-8.574, -14.56, 23.43]]}, "structure_relaxed_by_DFT": {"cell_angstrom": [[-7.6, -4.273, 0.0], [2.238, -8.547, 0.0], [0.0, 0.0, 28.93]], "elements": ["W", "W", "W", "W", "B", "B", "B", "B", "W", "W", "W", "W", "B", "B", "B", "B", "W", "W", "W", "W", "B", "B", "B", "B", "W", "W", "W", "W", "B", "B", "B", "B", "W", "W", "W", "W", "B", "B", "B", "B", "W", "W", "W", "W", "B", "B", "B", "B", "W", "W", "W", "W", "B", "B", "B", "B", "W", "W", "W", "W", "B", "B", "B", "B", "Ce", "Ce", "Ce", "Ce", "Ce", "Ce", "Ce", "Ce", "Ce", "Ce", "Ce", "Ce", "Ce", "Ce", "Ce", "Ce", "Ce", "Ce", "Ce", "Ce", "Ce", "Ce", "Ce", "Ce", "Ce", "Ce", "Ce", "Ce", "Ce", "Ce", "Ce", "Ce"], "positions_angstrom": [[-4.816, -11.533, 5.686], [-5.935, -7.26, 5.686], [-0.543, -1.284, 5.686], [0.576, -5.558, 5.686], [-0.63, -3.57, 5.5], [0.489, -7.843, 5.5], [-4.729, -9.248, 5.501], [-5.848, -4.975, 5.501], [-4.412, -3.428, 6.635], [-3.293, -7.702, 6.635], [-0.948, -9.39, 6.636], [-2.068, -5.117, 6.636], [-2.148, -2.877, 6.113], [-1.029, -7.15, 6.113], [-3.207, -9.94, 6.105], [-4.326, -5.667, 6.105], [-5.376, -9.415, 7.755], [-6.496, -5.141, 7.755], [0.014, -3.406, 7.755], [1.133, -7.679, 7.755], [-1.244, -1.468, 7.761], [-0.125, -5.741, 7.761], [-4.118, -11.353, 7.761], [-5.237, -7.08, 7.761], [-2.707, -9.842, 8.805], [-3.826, -5.568, 8.805], [-2.655, -2.978, 8.805], [-1.536, -7.252, 8.805], [-0.311, -9.214, 8.805], [-1.43, -4.941, 8.805], [-5.05, -3.606, 8.805], [-3.932, -7.879, 8.805], [-4.789, -11.533, 9.946], [-5.91, -7.263, 9.966], [-0.569, -1.289, 9.965], [0.548, -5.565, 9.947], [-0.674, -3.598, 9.978], [0.44, -7.872, 9.962], [-4.683, -9.227, 9.963], [-5.804, -4.955, 9.976], [-4.373, -3.42, 10.984], [-3.268, -7.696, 11.003], [-0.977, -9.406, 10.999], [-2.104, -5.13, 10.984], [-1.979, -2.803, 11.005], [-0.852, -7.075, 11.005], [-3.389, -10.025, 11.008], [-4.491, -5.751, 11.002], [-5.36, -9.39, 12.128], [-6.434, -5.112, 12.157], [-0.04, -3.448, 12.173], [1.118, -7.709, 12.13], [-1.207, -1.454, 12.268], [-0.076, -5.74, 12.298], [-4.166, -11.364, 12.292], [-5.282, -7.108, 12.297], [-2.641, -9.827, 13.097], [-3.786, -5.555, 13.118], [-2.698, -3.004, 13.121], [-1.603, -7.287, 13.081], [-0.31, -9.225, 13.226], [-1.455, -5.007, 13.197], [-5.027, -3.57, 13.195], [-3.93, -7.879, 13.239], [-2.446, -12.771, 15.722], [-3.685, -15.996, 14.987], [-4.574, -10.78, 15.045], [-6.861, -16.909, 15.636], [-5.028, -19.2, 15.084], [-5.878, -13.983, 14.905], [-8.504, -20.196, 15.776], [-8.621, -14.013, 15.767], [-2.557, -11.592, 18.236], [-3.91, -14.771, 18.103], [-2.239, -17.806, 18.082], [-7.096, -15.5, 18.183], [-5.172, -17.95, 17.954], [-5.748, -12.341, 18.098], [-8.504, -18.778, 18.214], [-6.493, -21.171, 18.178], [-2.5, -9.412, 20.737], [-3.84, -12.617, 20.737], [-2.051, -15.288, 20.737], [-6.97, -13.151, 20.737], [-5.181, -15.822, 20.737], [-3.391, -18.493, 20.737], [-8.31, -16.356, 20.737], [-6.521, -19.027, 20.737], [-2.2, -13.329, 23.405], [-3.541, -16.534, 23.405], [-3.99, -10.658, 23.405], [-6.671, -17.068, 23.405], [-4.881, -19.739, 23.405], [-5.33, -13.863, 23.405], [-8.011, -20.273, 23.405], [-8.46, -14.398, 23.405]]}, "work_of_adhesion_is_capped": "The calculated work to part is larger than the metal's own work of cohesion, so the work of adhesion is the latter. The work to part is the interface's, and a margin of under about 0.1 J/m² doesn't settle which would break first.", "run_times": ["search of a film's placings with PET-MAD (96 atoms): 60 s on 16 vCPUs (Intel Xeon).", "r²SCAN+rVV10 relaxation of a slab, 6 runs (32 to 96 atoms): 1,328 to 5,296 s each on 16 vCPUs (AMD EPYC, Intel Xeon).", "r²SCAN+rVV10 relaxation of a slab, 2 runs (64 atoms): 85 to 150 s each on 16 vCPUs (AMD EPYC, Intel Xeon)."]}